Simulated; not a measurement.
{"formula": "C8H9N3O2S2", "space_group": "P-1", "property": "band gap", "method": {"name": "HSE06, without phonons or spin–orbit coupling, but for the values that name the coupling", "program": "dft", "known_error": ""}, "notes": ["Coordinates of k are in the reciprocal axes of the conventional cell."], "structure": {"cell": {"a": 7.182, "b": 8.066, "c": 8.385, "alpha": 82.89, "beta": 81.84, "gamma": 82.94}, "sites": [["C", "2i", 0.138, 0.2514, 0.0644], ["C", "2i", 0.2017, 0.4143, 0.3239], ["C", "2i", 0.2693, 0.7028, 0.4492], ["C", "2i", 0.2685, 0.5401, 0.5369], ["C", "2i", 0.2936, 0.8394, 0.5237], ["C", "2i", 0.3035, 0.53, 0.7004], ["C", "2i", 0.3304, 0.669, 0.7672], ["C", "2i", 0.3419, 0.9708, 0.7603], ["H", "2i", 0.0445, 0.3647, 0.0363], ["H", "2i", 0.0761, 0.1429, 0.0382], ["H", "2i", 0.243, 0.9706, 0.8712], ["H", "2i", 0.2867, 0.9657, 0.4619], ["H", "2i", 0.2772, 0.2575, -0.0057], ["H", "2i", 0.3096, 0.4087, 0.7714], ["H", "2i", 0.3084, 0.0845, 0.6807], ["H", "2i", 0.3569, 0.6662, 0.8917], ["H", "2i", 0.4855, 0.9635, 0.7903], ["O", "2i", 0.067, 0.8474, 0.2248], ["O", "2i", 0.4031, 0.771, 0.1438], ["N", "2i", 0.1907, 0.5449, 0.2129], ["N", "2i", 0.2385, 0.4006, 0.4776], ["N", "2i", 0.3222, 0.8235, 0.6799], ["S", "2i", 0.1581, 0.2181, 0.2768], ["S", "2i", 0.231, 0.7275, 0.2452]], "relaxed_in": "r²SCAN+rVV10", "starting_structure": "a measured one from the Crystallography Open Database"}, "values": {"band_gap_eV": 3.53, "gap_type": "indirect, but nearly direct", "valence_top_at": "zone-boundary point k = (0.5, 0.5, 0.5)", "conduction_bottom_at": "zone-boundary point k = (0.5, 0.5, 0)", "least_direct_gap_eV": 3.55, "least_direct_gap_at": "zone-boundary point k = (0.5, 0.5, 0)", "band_gap_with_spin_orbit_eV": 3.53}, "ground_state": {"method": "r²SCAN+rVV10", "program": "dft", "energy_above_hull_meV_per_atom": 252, "band_gap_eV": 2.82, "magnetic_order": "none"}, "notes_on_the_results": {"notes": ["Spin–orbit coupling doesn't change the gap in r²SCAN on this structure, and so is taken not to change HSE06's.", "The remaining notes are on the crystal's structure and ground state.", "Its volume ends 6% smaller than in the measured structure from which it began. The calculation leaves out thermal and zero-point expansion."]}, "run_times": {"this_property": ["HSE06 single point with band energies (48 atoms, 24 k-points, bands at 4 k-points): 27 s on 32 vCPUs (AMD EPYC).", "r²SCAN single point, 2 runs (48 atoms): 7 s (24 k-points) and 17 s (96 k-points) on 16 vCPUs (AMD EPYC).", "r²SCAN single point with band energies, 2 runs (48 atoms, 24 k-points): 10 s (bands at 14 k-points) and 13 s (bands at 70 k-points) on 16 vCPUs (AMD EPYC).", "r²SCAN+SOC single point with band energies (48 atoms, 24 k-points, with a search for the band edges over many further k-points): 21 s on 16 vCPUs (AMD EPYC).", "Together these used 33 vCPU-minutes.", "Of these, the runs added for a study of the band edges with spin–orbit coupling (methods run: r²SCAN, r²SCAN+SOC) used 18 vCPU-minutes.", "A calculation may also rest on runs that weren't added for it."]}}